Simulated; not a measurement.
{"formula": "GdGaGe2O7", "space_group": "P2_1/c", "property": "effective masses", "method": {"name": "r²SCAN without spin–orbit coupling or phonons, as the bare bands' conductivity masses, averaged over each edge's carriers at 300 K", "program": "The DFT code and BoltzTraP2 26.3.1", "known_error": "We have no test on magnets or on bands as narrow as its holes', whose masses depend strongly on the functional, and whose real carriers often hop as small polarons."}, "notes": ["A carrier's mass is the harmonic mean over directions.", "The distance to the next band is the least at one k-point, among the states within 0.1 eV of the edge.", "A density-of-states mass is that of one band with both spins which would hold as many carriers.", "Spin–orbit coupling on its heavy atoms can change the masses markedly.", "The moments are held in their order, which a real crystal may have lost at 300 K. Another order, even of nearly the same energy, can halve or double a heavy mass.", "Coordinates of k are in the reciprocal axes of the conventional cell.", "The remaining notes are on the crystal's structure and ground state.", "The gap in r²SCAN is typically 20 to 30% too narrow, by our tests.", "r²SCAN can choose the wrong magnetic order, or give one to a crystal that really has none."], "caution": "The crystal's structure or ground state is in some doubt; see the notes after the results.", "values": {"electron_mass_mₑ": 0.37, "electron_masses_by_direction_mₑ": {"along b": 0.35, "at 4° from c": 0.37, "at 4° from the normal to the bc plane": 0.4}, "electron_density_of_states_mass_mₑ": 0.25, "effective_density_of_conduction_states_at_300_K_per_cm3": 3.1e+18, "conduction_bottom_at": "Γ", "distance_to_the_next_conduction_band_of_its_spin_eV": 0.99, "distance_to_the_conduction_bottom_of_the_other_spin_eV": 0.06, "hole_mass_mₑ": 5.2, "hole_masses_by_direction_mₑ": {"along a": 2.3, "along b": 8.4, "normal to the ab plane": 34}, "hole_density_of_states_mass_mₑ": 6.5, "effective_density_of_valence_states_at_300_K_per_cm3": 4.1e+20, "valence_top_at": "near k = (0.48, 0, −0.35)", "distance_to_the_next_valence_band_of_its_spin_eV": 0.0, "distance_to_the_valence_top_of_the_other_spin_eV": 0.02}, "structure": {"cell": {"a": 7.182, "b": 6.57, "c": 12.785, "beta": 117.65}, "sites": [["Gd", "4e", 0.2397, 0.1454, 0.4739], ["Ga", "4e", 0.2112, 0.1004, 0.7309], ["Ge", "4e", 0.2162, 0.6576, 0.4579], ["Ge", "4e", 0.2997, 0.5888, 0.7223], ["O", "4e", 0.011, 0.6616, 0.9231], ["O", "4e", 0.1509, 0.6881, 0.1868], ["O", "4e", 0.2103, 0.0526, 0.8736], ["O", "4e", 0.2172, 0.1109, 0.2805], ["O", "4e", 0.2557, 0.5008, 0.5793], ["O", "4e", 0.4115, 0.6726, 0.9801], ["O", "4e", 0.4286, 0.1225, 0.6903]], "relaxed_in": "r²SCAN", "starting_structure": "a calculated one from the Materials Project"}, "ground_state": {"method": "r²SCAN", "program": "dft", "energy_above_hull_meV_per_atom": 2, "magnetic_order": "ferromagnetic", "kind_of_order_is_decided_in_this_method": false}, "notes_on_the_results": {"notes": ["The remaining notes are on the crystal's structure and ground state.", "The magnetic order is undecided, since the lowest states are too close to rank with confidence."]}, "run_times": {"this_property": ["r²SCAN single point with band energies, 11 runs (44 atoms, 90 k-points, spin-polarised): from 53 s (bands at 1 k-point) to 3.0 min (bands at 160 k-points) on 16 vCPUs (AMD EPYC), summing to 22 min.", "BoltzTraP2, band interpolation and Boltzmann transport (44 atoms, 21 bands, 552 irreducible k-points): 28 s on 4 vCPUs (AMD EPYC).", "Together these used 5.9 vCPU-hours."]}}